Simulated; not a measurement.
{"formula": "BaSr2MgCl8", "space_group": "P2/m", "property": "orbital make-up of the electronic states", "method": {"name": "r²SCAN+rVV10, with Löwdin's projections of the states", "program": "our DFT code", "known_error": "In our tests on 61 crystals, our DFT code and VASP agreed within 0.05 eV on a centre and 1 point on a share nine times in ten, but another choice of orbitals often changes a share by 10 to 60% of itself, and typically moves a centre by 0.1 eV, or by 0.3 for an early metal's d and 0.7 for a metal's p."}, "notes": ["Our DFT code projects the states on free atoms' orbitals, made orthogonal by Löwdin's method, and our own script averages over energy, so counts and shares are approximate.", "A shell's centre is the mean energy of the middle 80% of its filled states, over all its element's atoms, and its marks are the means around their 10% and 90% points. Its count includes its share of the bonds, so a formally empty shell has one too.", "Energies are from the valence-band top, and states are counted down to −17 eV. A shell may have gaps between its marks, so its centre is a mean and needn't be a level. Weight in a distant band can pull a mark far out, and the centre too.", "The shares of the highest filled and the lowest empty state are means over any states that are degenerate with them. Those within 0.3 eV can differ, since a flatter band nearby can outweigh that state.", "The empty d shells of Ba and Sr are projected on for the shares, and not for the counts.", "The d shells of Ba and Sr are wide enough to take in part of the neighbours' states, so their weight in the filled states can be too high.", "These states are calculated without spin–orbit coupling, which would split Ba 5p.", "The remaining notes are on the crystal's structure and ground state.", "The gap of a halide in r²SCAN+rVV10 is typically 25 to 35% too narrow, by our tests."], "caution": "Some of these results are doubtful; see the notes after them.", "structure": {"cell": {"a": 6.432, "b": 8.731, "c": 6.387, "beta": 89.99}, "sites": [["Ba", "1a", 0, 0, 0], ["Sr", "2l", 0.5, 0.2663, 0.5], ["Mg", "1b", 0, 0.5, 0], ["Cl", "2m", 0.257, 0, 0.6081], ["Cl", "2n", 0.2321, 0.5, 0.6733], ["Cl", "4o", 0.2309, 0.2901, 0.1405]], "relaxed_in": "r²SCAN+rVV10", "starting_structure": "a calculated one from the Alexandria database"}, "values": {"filled_shells": {"Ba 5p": {"electrons_per_atom": 6.0, "centre_eV": -10.52, "lower_mark_eV": -11.1, "upper_mark_eV": -10.4}, "Cl 3p": {"electrons_per_atom": 5.8, "centre_eV": -1.18, "lower_mark_eV": -2.2, "upper_mark_eV": -0.3}}, "shares_within_0.3_eV_of_the_valence_band_top_percent": {"Cl 3p": 98, "Sr 4d": 1, "the rest": 1}, "shares_within_0.3_eV_of_the_conduction_band_bottom_percent": {"Ba 5d": 38, "Sr 4d": 4, "Cl 3p": 4, "the rest": 55}, "shares_of_the_highest_filled_state_percent": {"Cl 3p": 99, "Sr 4d": 1, "the rest": 1}, "shares_of_the_lowest_empty_state_percent": {"Ba 5d": 31, "Sr 4d": 2, "Cl 3p": 1, "the rest": 65}}, "ground_state": {"method": "r²SCAN+rVV10", "program": "our DFT code", "energy_above_hull_meV_per_atom": 102, "magnetic_order": "none"}, "notes_on_the_results": {"notes": ["The highest energy at which Ba 5p holds most of the states is −10.39 eV, and the next band begins 7.30 eV above that.", "The rest of the states lies in shells that aren't named, such as most elements' outer s, or in no orbital, as between the atoms. At the conduction-band bottom it is so large that the named shells are a poor description. Most metals' empty p shells aren't projected on, so their neighbours' counts and shares take in part of that weight."]}, "run_times": {"this_property": ["Our DFT code, r²SCAN+rVV10 single point with density of states, 2 runs (12 atoms, 48 k-points, 567-point k-mesh for the density of states): 15 to 16 s each on 16 vCPUs (AMD EPYC).", "Of these, the runs added for the analysis of the shells (methods run: r²SCAN+rVV10) used 4.3 vCPU-minutes.", "Of these, the runs added for the analysis of the band edges (methods run: r²SCAN+rVV10) used 4.0 vCPU-minutes.", "A calculation may also rest on runs that weren't added for it."]}}